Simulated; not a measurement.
{"formula": "V2Ir3Zn", "space_group": "P4/mmm", "property": "magnetic ground state among collinear orders", "method": {"name": "r²SCAN", "program": "dft", "known_error": "On metals of V to Ni other than oxides and halides in our tests, it told rightly whether a magnet has a net moment or is an antiferromagnet in 82 of 96, made strong magnets' net moments 14% too large on average, and gave moments to 13 of 22 that have no magnetic order. Its competing phases and elements may have used any of our builds. Put on one zero, their energies agreed within 0.13 meV per atom in nine of ten, but about one magnetic run in fifty ended in another state."}, "notes": ["The moments are spins alone, and a site's is that within a sphere whose radius is about 0.4 of its atom's shortest bond.", "A label such as Ir1 counts that element's sites, in the structure's order.", "The values with spin–orbit coupling rest on a further run, with no atom moved and the spins started along c. All the others leave it out.", "Plain r²SCAN's moments in the antiferromagnetic metals that we tested were about right where the measured ones are large, but 1 to 2 μB too high where those are about 2 μB or less. Plain r²SCAN also gives moments, small or large, to many metals that have no magnetic order."], "caution": "Some of these results are doubtful; see the notes after them.", "values": {"magnetic_order": "antiferromagnetic", "kind_of_order_is_decided_in_this_method": true, "net_moment_μB_per_formula_unit": 0.0, "site_moments_μB": {"V": [0.77, -0.77], "Ir1": [0.05, -0.05], "Ir2": [0.04, -0.04]}, "with_spin_orbit": {"sizes_of_spin_moments_μB": {"V": 0.81}}, "without_it_on_the_same_k_points": {"sizes_of_spin_moments_μB": {"V": 0.81}}, "list_of_orders": [{"order": "the ground state's order (spins opposed in none of the V–V pairs at 2.81 Å, none at 3.61 Å and all at 6.85 Å)", "energy_meV_per_magnetic_atom": -3.0}, {"order": "spins opposed in none of the V–V pairs at 2.81 Å, all at 3.61 Å and all at 6.85 Å", "energy_meV_per_magnetic_atom": -1.7}, {"order": "spins opposed in 1/4 of the V–V pairs at 2.81 Å, none at 3.61 Å and none at 6.85 Å", "energy_meV_per_magnetic_atom": -0.5}, {"order": "spins opposed in none of the V–V pairs at 2.81 Å, all at 3.61 Å and none at 6.85 Å", "energy_meV_per_magnetic_atom": -0.3}, {"order": "parallel spins", "energy_meV_per_magnetic_atom": 0}]}, "structure": {"cell": {"a": 2.81, "c": 10.444}, "sites": [["V", "2g", 0, 0, 0.1725], ["Ir", "1c", 0.5, 0.5, 0], ["Ir", "2h", 0.5, 0.5, 0.3286], ["Zn", "1b", 0, 0, 0.5]], "relaxed_in": "r²SCAN", "starting_structure": "a calculated one from the Alexandria database"}, "ground_state": {"method": "r²SCAN", "program": "dft", "energy_above_hull_meV_per_atom": 13}, "notes_on_the_results": {"notes": ["By their coarse meshes of k-points, the list's energies can be several meV off.", "Spins are parallel out to 6.68 Å, and opposed in all of the V–V pairs at 6.84 Å and in none at 7.24 Å. The spins form (001) layers 3.6 to 6.8 Å apart, two up and two down.", "This is the lowest state found from 14 collinear starts. The list's distances and energies, per V, are from rougher runs with fewer k-points, on the structure relaxed from parallel spins. With the two compared states relaxed and with the full k-points, this state lies 5.6 meV per V below parallel spins. The list leaves out further states, from +33 up."]}}